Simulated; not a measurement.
{"formula": "CsAg2NbCl8", "space_group": "P-1", "property": "effective masses", "method": {"name": "r²SCAN+rVV10 without spin–orbit coupling or phonons, as the bare bands' conductivity masses, averaged over each edge's carriers at 300 K", "program": "The DFT code and BoltzTraP2 26.3.1"}, "notes": ["A carrier's mass is the harmonic mean over directions.", "The distance to the next band is the least at one k-point, among the states within 0.1 eV of the edge.", "Coordinates of k are in the reciprocal axes of the conventional cell.", "The remaining notes are on the crystal's structure and ground state.", "r²SCAN+rVV10 puts Cu's and Ag's filled d levels too high, so such a compound's gap is typically 1 to 2 eV too narrow, and can close."], "caution": "Some of these results are doubtful; see the notes after them.", "structure": {"cell": {"a": 6.256, "b": 7.036, "c": 8.176, "alpha": 104.56, "beta": 98.03, "gamma": 88.58}, "sites": [["Cs", "1a", 0, 0, 0], ["Ag", "2i", 0.5245, 0.4949, 0.8039], ["Nb", "1g", 0, 0.5, 0.5], ["Cl", "2i", 0.0376, 0.5207, 0.2177], ["Cl", "2i", 0.1921, 0.7976, 0.6097], ["Cl", "2i", 0.3243, 0.3169, 0.508], ["Cl", "2i", 0.5182, 0.7852, 0.0529]], "relaxed_in": "r²SCAN+rVV10", "starting_structure": "a calculated one from the Alexandria database"}, "values": {"electron_mass_mₑ": 1.8, "electron_masses_by_direction_mₑ": {"at 5° from the normal to the bc plane": 0.9, "at 7° from c": 2.0, "at 8° from the normal to the ac plane": 15}, "electron_density_of_states_mass_mₑ": 2.2, "effective_density_of_conduction_states_at_300_K_per_cm3": 8e+19, "conduction_bottom_at": "zone-boundary point k = (0.5, 0, −0.5)", "distance_to_the_next_conduction_band_eV": 0.22, "hole_mass_mₑ": 1.5, "hole_masses_by_direction_mₑ": {"at 14° from b": 0.65, "at 15° from [111]": 3.0, "at 15° from [10−1]": 12}, "hole_density_of_states_mass_mₑ": 2.2, "effective_density_of_valence_states_at_300_K_per_cm3": 7.9e+19, "valence_top_at": "zone-boundary point k = (0.5, 0, −0.5)", "distance_to_the_next_valence_band_eV": 0.76}, "ground_state": {"method": "r²SCAN+rVV10", "program": "dft", "energy_above_hull_meV_per_atom": 91, "magnetic_order": "none"}, "notes_on_the_results": {"notes": ["The gap of these bands, 0.39 eV, is well under HSE06's with spin–orbit coupling, 1.03, so their edges may be other states than the real ones, or have other shapes.", "The remaining notes are on the crystal's structure and ground state.", "The crystal's relaxation moved far from the starting structure."], "on_the_method": {"known_error": "These bands' gap is far from HSE06's, which our tests don't cover, and a light band's mass can then be off by a factor of two or more."}}, "run_times": {"this_property": ["r²SCAN+rVV10 single point with band energies, 5 runs (12 atoms, 75 k-points): from 11 s (bands at 86 k-points) to 33 s (bands at 320 k-points) on 16 vCPUs (Intel Xeon), summing to 94 s.", "BoltzTraP2, band interpolation and Boltzmann transport (12 atoms, 4 bands, 611 irreducible k-points): 9 s on 4 vCPUs (AMD EPYC).", "Together these used 26 vCPU-minutes."]}}